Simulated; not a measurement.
{"formula": "Li4AgGaAl2", "space_group": "P-4m2", "property": "electric field gradients and quadrupole couplings", "method": {"name": "r²SCAN", "program": "dft", "known_error": "In our tests on 74 crystals, 83 quadrupole couplings of various elements lay typically 10% from the measured ones, and within 25% four times in five, though small ones can be far off."}, "notes": ["The gradients are for atoms at rest. Vzz is the tensor's principal value of largest size. A coupling is the size of eQVzz/h, for the isotope's tabulated quadrupole moment Q (Stone, IAEA, INDC(NDS)-0833, 2021). A site's number counts its element's sites in the structure's order."], "caution": "Some of these results are doubtful; see the notes after them.", "structure": {"cell": {"a": 4.372, "c": 6.354}, "sites": [["Li", "1a", 0, 0, 0], ["Li", "1c", 0.5, 0.5, 0.5], ["Li", "2g", 0, 0.5, 0.2528], ["Ag", "1b", 0.5, 0.5, 0], ["Ga", "1d", 0, 0, 0.5], ["Al", "2g", 0, 0.5, 0.7498]], "relaxed_in": "r²SCAN", "starting_structure": "a calculated one from the Open Quantum Materials Database"}, "values": {"sites": {"Li1": {"Vzz_1e21_V_per_m2": 0.06, "asymmetry": 0.0, "isotope": "7Li", "quadrupole_coupling_size_MHz": 0.059, "highest_NQR_line_MHz": 0.03}, "Li2": {"Vzz_1e21_V_per_m2": -0.05, "asymmetry": 0.0, "isotope": "7Li", "quadrupole_coupling_size_MHz": 0.046, "highest_NQR_line_MHz": 0.023}, "Li3": {"Vzz_1e21_V_per_m2": -0.03}, "Ag": {"Vzz_1e21_V_per_m2": -2.39, "asymmetry": 0.0}, "Ga": {"Vzz_1e21_V_per_m2": 1.3, "asymmetry": 0.0, "isotope": "69Ga", "quadrupole_coupling_size_MHz": 5.37, "highest_NQR_line_MHz": 2.69}, "Al": {"Vzz_1e21_V_per_m2": -0.14, "asymmetry": 0.87, "Vzz_axis": "at right angles to c", "isotope": "27Al", "quadrupole_coupling_size_MHz": 0.484, "highest_NQR_line_MHz": 0.131}}}, "ground_state": {"method": "r²SCAN", "program": "dft", "energy_above_hull_meV_per_atom": 0, "magnetic_order": "none"}, "notes_on_the_results": {"notes": ["At Al, a coarser mesh of k-points changes the gradient by 15%.", "By Löwdin's projections, Al's p orbital along the axis of Vzz holds 1.01 electrons, and the two across it 0.88 each on average. These counts move charge from anions to cations, so they compare only between sites with like neighbours, and to about 0.03 electron. In our tests an imbalance of under 0.2 electron followed the gradient poorly.", "At Li1, Li2, Li3, Ag and Ga, a coarser mesh of k-points may change the gradient by up to a quarter, or by 0.04 × 10²¹ V/m² where it is small.", "At Li3 the asymmetry comes out as 0.43, and 7Li's coupling and highest NQR line as 0.033 and 0.017 MHz. Only Vzz is given as a value, and it shows only that the gradient is near zero, since in a metal so small a one may be mostly the k-mesh's noise.", "Where the asymmetry is near 1, Vzz's sign and axis say little."]}, "run_times": {"this_property": ["r²SCAN single point with electric field gradients (8 atoms, 3,042 k-points): 18 s on 16 vCPUs (Intel Xeon).", "r²SCAN single point with electric field gradients (8 atoms, 1,536 k-points): 23 s on 4 vCPUs (Intel Xeon).", "r²SCAN single point (8 atoms, 720 k-points): 18 s on 4 vCPUs (Intel Xeon).", "Together these used 7.5 vCPU-minutes."]}}